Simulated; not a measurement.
{"formula": "Sr4GeSb", "space_group": "C2/c", "property": "magnetic ground state among collinear orders", "method": {"name": "r²SCAN", "program": "dft", "known_error": "On metals with no moment on V to Ni or in an f shell in our tests, it told rightly whether a magnet has a net moment or is an antiferromagnet in 4 of 7, gave moments to 7 of 18 that have no magnetic order, and made weak magnets' moments several times too large. Its competing phases and elements may have used any of our builds. Put on one zero, their energies agreed within 0.13 meV per atom in nine of ten, but about one magnetic run in fifty ended in another state."}, "notes": ["The moments are spins alone, and a site's is that within a sphere whose radius is about 0.4 of its atom's shortest bond.", "The values with spin–orbit coupling rest on a further run, with no atom moved and the spins started along c. All the others leave it out."], "caution": "Some of these results are doubtful; see the notes after them.", "structure": {"cell": {"a": 10.237, "b": 14.603, "c": 7.328, "beta": 123.26}, "sites": [["Sr", "8f", 0.1182, 0.1763, 0.0967], ["Sr", "8f", 0.2065, 0.4398, 0.2771], ["Ge", "4e", 0, 0.9985, 0.25], ["Sb", "4e", 0, 0.6356, 0.25]], "relaxed_in": "r²SCAN", "starting_structure": "a calculated one from the Alexandria database"}, "values": {"magnetic_order": "ferromagnetic", "kind_of_order_is_decided_in_this_method": false, "net_moment_μB_per_formula_unit": 0.3, "magnetisation_T": 0.015, "site_moments_μB": {"Sb": 0.03}, "spin_polarisation_at_fermi_level_percent": -64, "with_spin_orbit": {"net_spin_moment_μB_per_formula_unit": 0.39}, "without_it_on_the_same_k_points": {"net_spin_moment_μB_per_formula_unit": 0.39}, "list_of_orders": [{"order": "parallel spins", "energy_meV_per_magnetic_atom": 0}, {"order": "no moments", "energy_meV_per_magnetic_atom": 14.2}]}, "ground_state": {"method": "r²SCAN", "program": "dft", "energy_above_hull_meV_per_atom": 88}, "notes_on_the_results": {"notes": ["By their coarse meshes of k-points, the list's energies can be several meV off.", "The polarisation is averaged over about 0.1 eV, and is negative since it favours the minority spin.", "The magnetic order is undecided, since no order with opposed spins was tried. The values are for parallel spins. DFT often gives a metal weak moments that the real one lacks, so this one's may not be real.", "This is the lowest state found from two collinear starts. The list's distances and energies, per magnetic atom, are from rougher runs with fewer k-points, on the structure relaxed from parallel spins. With the two compared states relaxed and with the full k-points, the best other state lies 13.3 meV per magnetic atom higher. Most of the moment lies outside the spheres of the atoms that count as magnetic, so these energies aren't couplings between those atoms' spins. The atoms that count as magnetic here are half of the Sr and all of the Sb.", "Spin–orbit coupling takes the ground state's density of states at the Fermi level from 0.24 to 0.19 per eV per atom."]}}